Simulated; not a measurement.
{"formula": "HfCoCu", "space_group": "Cmcm", "property": "plasma frequency and Fermi velocity", "method": {"name": "r²SCAN", "program": "The DFT code and BoltzTraP2 26.3.1", "known_error": "In our tests on 28 metals, its plasma frequencies missed the measured ones by 13% in the median and were mostly too high, most of all in the magnets Fe and FeSn, at 1.7 and 2.6 times the measured."}, "notes": ["BoltzTraP2 interpolated the bands from 2680 irreducible k-points. The sums over the Fermi surface are at 300 K, without spin–orbit coupling. The plasma frequency is Drude's, unscreened. All electrons are taken to have one mean free path λ, which isn't calculated. Correlations that make electrons heavier are left out.", "The remaining notes are on the crystal's structure and ground state.", "r²SCAN puts the magnetic metals Cr, Fe and Co too low in energy beside many of their compounds, so one that has been made can seem unstable, most of all where that element is among its competing phases."], "structure": {"cell": {"a": 3.932, "b": 8.767, "c": 4.923}, "sites": [["Hf", "4c", 0, 0.2944, 0.25], ["Co", "4c", 0, 0.5968, 0.25], ["Cu", "4a", 0, 0, 0]], "relaxed_in": "r²SCAN", "starting_structure": "a calculated one from the Alexandria database"}, "values": {"plasma_frequency_eV": 4.07, "rms_fermi_velocity_1e5_m_per_s": 3.41, "resistivity_times_mean_free_path_1e-16_ohm_m2": 11.5, "lowest_plasma_frequency_eV": 3.6, "highest_plasma_frequency_eV": 4.33, "resistivity_times_mean_free_path_along_best_axis_1e-16_ohm_m2": 9.36, "resistivity_times_mean_free_path_along_worst_axis_1e-16_ohm_m2": 14.5}, "ground_state": {"method": "r²SCAN", "program": "dft", "energy_above_hull_meV_per_atom": 105, "magnetic_order": "none"}, "notes_on_the_results": {"notes": ["The plasma frequency is 4.33 eV along c, 4.26 along a and 3.60 along b, with a root mean square of 4.07. On their own k-mesh, these sums have 0.77 states per eV and atom at the Fermi level.", "The resistivity times λ is 9.36 × 10⁻¹⁶ Ω m² along c, 11.8 along a and 14.5 along b, with a harmonic mean of 11.5."]}, "run_times": {"this_property": ["r²SCAN single point with band energies, 4 runs (6 atoms, 480 k-points): from 18 s (bands at 172 k-points) to 32 s (bands at 320 k-points) on 4 vCPUs (AMD EPYC), summing to 1.7 min.", "r²SCAN single point with band energies, 4 runs (6 atoms, 480 k-points): from 8 s (bands at 414 k-points) to 18 s (bands at 1,340 k-points) on 16 vCPUs (AMD EPYC), summing to 55 s.", "BoltzTraP2, band interpolation and Boltzmann transport, 4 runs (6 atoms, 6 bands): from 4 s (172 irreducible k-points) to 38 s (2,680 irreducible k-points) on 4 vCPUs (Intel Xeon), summing to 55 s.", "Together these used 25 vCPU-minutes."]}}